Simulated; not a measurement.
{"formula": "Ca(NH3)(H5BN)2", "space_group": "P2_1/c", "property": "electronic permittivity and Born charges", "method": {"name": "HSE06 perturbation theory, with the ions held, on the structure from r²SCAN+rVV10", "program": "dft", "known_error": "In our tests of HSE06 on 19 crystals without moments, the electronic permittivity was typically 2% from the measured one, and at worst 35% too low, but no tested crystal was molecular or hydrogen-bonded."}, "notes": ["The indices and the reflectance, at normal incidence, hold well below the gap and above the vibrations, and the polarisability is by Clausius and Mossotti's relation. A single permittivity is a mean over directions, and the single index and the reflectance follow from the mean electronic permittivity. The principal indices are listed lowest first, and the birefringence is their spread.", "Tensors have x along a and y in the plane of a and b, and a Born tensor is that of the atom at its site's listed position, with a row for each direction of the field. An element's sites are numbered in the structure's order.", "The structure's stability wasn't tested in HSE06.", "The remaining notes are on the crystal's structure and ground state.", "The gap in r²SCAN+rVV10 is typically 20 to 30% too narrow, by our tests."], "structure": {"cell": {"a": 10.09, "b": 7.017, "c": 9.876, "beta": 117.35}, "sites": [["Ca", "4e", 0.2076, 0.2217, 0.4002], ["B", "4e", 0.1057, 0.5871, 0.735], ["B", "4e", 0.3483, 0.0973, 0.7325], ["N", "4e", 0.0377, 0.7426, 0.6148], ["N", "4e", 0.2823, 0.5412, 0.5155], ["N", "4e", 0.4209, 0.1115, 0.6244], ["H", "4e", 0.0465, 0.0664, 0.1797], ["H", "4e", 0.0309, 0.7037, 0.5128], ["H", "4e", 0.0971, 0.6341, 0.1439], ["H", "4e", 0.0831, 0.6141, 0.8467], ["H", "4e", 0.2147, 0.152, 0.6669], ["H", "4e", 0.2664, 0.5622, 0.6091], ["H", "4e", 0.2433, 0.5626, 0.7893], ["H", "4e", 0.2312, 0.6523, 0.444], ["H", "4e", 0.3476, 0.5662, 0.2743], ["H", "4e", 0.3934, 0.5601, 0.5511], ["H", "4e", 0.4702, 0.5123, 0.1195], ["H", "4e", 0.4112, 0.2012, 0.846], ["H", "4e", 0.4981, 0.7125, 0.8432]], "relaxed_in": "r²SCAN+rVV10", "starting_structure": "a measured one from the Crystallography Open Database"}, "values": {"electronic_permittivity": 2.56, "refractive_index": 1.6, "principal_refractive_indices": [1.594, 1.599, 1.611], "birefringence": 0.017, "reflectance_below_the_gap": 0.053, "electronic_polarisability_Å3_per_formula_unit": 12.7, "electronic_permittivity_tensor": [[2.58, 0, 0.02], [0, 2.54, 0], [0.02, 0, 2.58]], "born_charges_e": [{"site": "Ca", "mean": 2.17, "tensor": [[2.1, 0.07, 0.04], [0.05, 2.17, 0.14], [-0.03, 0.16, 2.25]]}, {"site": "B1", "mean": 0.64, "tensor": [[0.53, -0.12, 0.08], [-0.06, 0.68, -0.22], [-0.02, -0.28, 0.71]]}, {"site": "B2", "mean": 0.66, "tensor": [[0.87, -0.07, -0.17], [-0.03, 0.51, 0.02], [-0.21, 0.05, 0.6]]}, {"site": "N1", "mean": -1.06, "tensor": [[-1.08, 0.22, -0.18], [0.19, -1.04, 0.34], [-0.16, 0.36, -1.05]]}, {"site": "N2", "mean": -0.83, "tensor": [[-0.79, -0.03, 0.02], [-0.02, -0.88, -0.12], [-0.03, -0.12, -0.82]]}, {"site": "N3", "mean": -1.04, "tensor": [[-1.16, 0, 0.25], [0, -0.65, 0.1], [0.18, 0.15, -1.31]]}, {"site": "H1", "mean": -0.38, "tensor": [[-0.19, 0.04, -0.06], [0.07, -0.62, 0.15], [-0.06, 0.03, -0.33]]}, {"site": "H2", "mean": 0.26, "tensor": [[0.27, 0, 0.07], [0.01, 0.22, 0.05], [0.14, 0.04, 0.3]]}, {"site": "H3", "mean": 0.26, "tensor": [[0.36, -0.01, 0.01], [0.06, 0.25, -0.06], [0.01, -0.04, 0.18]]}, {"site": "H4", "mean": -0.41, "tensor": [[-0.39, 0.11, 0.16], [0.1, -0.32, 0.01], [0.21, -0.04, -0.5]]}, {"site": "H5", "mean": -0.45, "tensor": [[-0.64, 0.18, -0.15], [0.13, -0.26, 0.08], [-0.03, 0.03, -0.44]]}, {"site": "H6", "mean": 0.32, "tensor": [[0.42, 0.06, -0.12], [0.02, 0.25, 0], [-0.11, -0.06, 0.28]]}, {"site": "H7", "mean": -0.45, "tensor": [[-0.64, 0.09, -0.12], [0.13, -0.36, 0.14], [-0.16, 0.13, -0.34]]}, {"site": "H8", "mean": 0.29, "tensor": [[0.24, -0.01, 0.03], [-0.06, 0.28, -0.08], [0.04, -0.01, 0.35]]}, {"site": "H9", "mean": -0.36, "tensor": [[-0.23, 0.01, 0.03], [-0.02, -0.61, -0.11], [0.03, -0.15, -0.24]]}, {"site": "H10", "mean": 0.3, "tensor": [[0.34, -0.03, 0.08], [0.02, 0.24, 0.08], [0.11, 0.06, 0.33]]}, {"site": "H11", "mean": 0.23, "tensor": [[0.17, 0.01, 0], [0, 0.22, -0.05], [0.06, 0.01, 0.31]]}, {"site": "H12", "mean": -0.43, "tensor": [[-0.35, 0.06, 0.04], [-0.03, -0.38, -0.2], [-0.04, -0.25, -0.55]]}, {"site": "H13", "mean": 0.26, "tensor": [[0.19, -0.05, 0], [-0.03, 0.32, 0.05], [0.07, 0.03, 0.28]]}]}, "ground_state": {"method": "r²SCAN+rVV10", "program": "dft", "energy_above_hull_meV_per_atom": 22, "magnetic_order": "none"}, "notes_on_the_results": {"notes": ["Light that passes straight through the layers has indices of 1.594 and 1.600, which differ by 0.006.", "The remaining notes are on the crystal's structure and ground state.", "Its volume ends 9% smaller than in the measured structure from which it began. The calculation leaves out thermal and zero-point expansion."]}, "run_times": {"this_property": ["HSE06 single point (76 atoms, 6 k-points): 14 s on 16 vCPUs (Intel Xeon).", "HSE06 DFPT permittivity and Born charges with their ground state (76 atoms, 6 k-points, further k-points of its own for the field's response): 79 s on 32 vCPUs (Intel Xeon).", "Together these used 46 vCPU-minutes."]}}